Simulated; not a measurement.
{"formula": "GaAl2Sb3", "space_group": "Cc", "property": "point defect", "of": {"defect": "Al on Ga's site"}, "method": {"name": "r²SCAN+rVV10 supercell at one k-point, searched from several starting structures in PBEsol, corrected for its size, and set against HSE06's band edges", "program": "VASP 6.6.1, with our DFT code for the band edges and the permittivity, and pydefect 0.10.1 for the correction", "known_error": "This sort of defect wasn't checked systematically, but donors' levels deeper than 0.1 eV were 0.4 eV from measured ones on average, and anion vacancies' 0.6 eV; formation energies were 0.5 eV off for Schottky and Frenkel pairs, nearly all in halides, and a like calculation of neutral oxygen vacancies was 0.8 eV off."}, "notes": ["Charges from +2 to −2 were calculated, in a supercell of 48 atoms whose images lie 11.5 Å apart. There, at one mean-value k-point, away from Γ, VASP relaxed twelve defect structures with PBEsol, and then, with r²SCAN+rVV10, the best at each charge that the defect held. A relaxation stops, often at its first step in the second functional, once it is predicted to gain under 4 meV more in the first or 8 meV in the second, and that gain is counted. One that runs out of steps may have up to 50 meV left. The size correction (after Kumagai and Oba) uses a static permittivity of 12.7 to 12.8 by axis.", "An electron that might trap itself beside it wasn't sought. Only the nearest neighbours are listed, so longer bonds may be left out.", "The remaining notes are on the crystal's structure and ground state.", "The gap in r²SCAN+rVV10 is typically 20 to 30% too narrow, by our tests.", "With spin–orbit coupling a gap in r²SCAN+rVV10 is usually too narrow, so it needn't be nearer the real one than the gap without."], "values": {"host_band_gap_eV": 1.58, "stable_charges": [0], "transition_levels": [], "formation_energy_with_fermi_level_at_valence_band_top_eV": {"0": 0.02}, "formation_energy_with_fermi_level_in_mid_gap_eV": 0.02, "growth_for_these_energies": {"favours_the_defect": "most", "chemical_potentials_from_elements_at_0_K_eV": {"Al": -0.47, "Ga": -0.41}, "in_equilibrium_with": ["solid AlSb from the Materials Project"]}}, "structure": {"cell": {"a": 7.518, "b": 13.024, "c": 7.519, "beta": 109.38}, "sites": [["Ga", "4a", 0, 0.0828, 0], ["Al", "4a", -0.0003, 0.2496, 0.5], ["Al", "4a", 0.0005, 0.4165, 1.0003], ["Sb", "4a", 0.1244, 0.0826, 0.3736], ["Sb", "4a", 0.1244, 0.2489, 0.8752], ["Sb", "4a", 0.1266, 0.4166, 0.3756]], "relaxed_in": "r²SCAN+rVV10", "starting_structure": "a calculated one from the Alexandria database"}, "ground_state": {"method": "r²SCAN+rVV10", "program": "our DFT code", "energy_above_hull_meV_per_atom": 3, "magnetic_order": "none"}, "notes_on_the_results": {"notes": ["Aligned by the mean electrostatic potential, HSE06's valence-band top lies 0.18 eV below r²SCAN+rVV10's, and its conduction-band bottom 0.15 eV above r²SCAN+rVV10's, whose gap is 1.25 eV with the supercell's settings. These values leave out spin–orbit coupling, which narrows the ground state's gap by 0.21 eV. Unless it is said below, a deep level stays put while those edges move, so its depth changes by that edge's shift.", "The defect is neutral at every Fermi level, with no level in the gap.", "At a charge of 0, it has 4 Sb at 2.66 Å, where Ga had 4 Sb at 2.65 Å.", "These energies put the crystal 3 meV per atom above its competing phases of other formulas, which is within the functional's error, so it is taken as level with them, which narrows the chemical potentials' range or fixes them."]}, "run_times": {"this_property": ["Our DFT code, r²SCAN single point, 2 runs (12 atoms): 10 s (3×3×3 k-mesh) and 43 s (5×5×5 k-mesh) on 4 vCPUs.", "Our DFT code, r²SCAN single point with band energies (12 atoms, 3×3×3 k-mesh, bands at 76 k-points): 12 s on 16 vCPUs (Intel Xeon).", "Our DFT code, r²SCAN single point with band energies, 4 runs (12 atoms): from 11 s (3×3×3 k-mesh, bands at 9 k-points) to 20 s (4×4×4 k-mesh, bands at 4 k-points) on 4 vCPUs (AMD EPYC), summing to 67 s.", "Our DFT code, HSE06 single point with band energies (12 atoms, 36 k-points, bands at 2 k-points): 2.2 min on 16 vCPUs (AMD EPYC).", "Our DFT code, r²SCAN DFPT Γ-point phonons, permittivity and Born charges with their ground state (12 atoms, 4×4×4 k-mesh, 6×6×6 k-mesh for the density and further k-points of its own for the field's response): 4.3 min on 16 vCPUs (AMD EPYC).", "pydefect, finite-size charge corrections, 11 runs: 2 s each on 4 vCPUs (Intel Xeon), summing to 22 s.", "Its runs, timed or not, include those on the perfect crystal, and any on an element, but not those behind its hull of competing phases."]}}